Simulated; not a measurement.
{"formula": "ZnNiSi2O6", "space_group": "C2/c", "property": "electronic permittivity and Born charges", "method": {"name": "HSE06 perturbation theory, with the ions held, on the structure from r²SCAN+U (U = 2.4 eV on Ni), in its magnetic order", "program": "dft", "known_error": "In our tests of HSE06 on 15 magnetic insulators, beside four in which it gave no value or didn't finish, the electronic permittivity was typically 6% from the measured one, and no crystal's mean error was much over 10%, except in two compounds of Eu, whose values were 20 and 51% too high."}, "notes": ["The indices and the reflectance, at normal incidence, hold well below the gap and above the vibrations, and the polarisability is by Clausius and Mossotti's relation. A single permittivity is a mean over directions, and the single index and the reflectance follow from the mean electronic permittivity. The principal indices are listed lowest first, and the birefringence is their spread.", "Tensors have x along a and y in the plane of a and b, and a Born tensor is that of the atom at its site's listed position, with a row for each direction of the field. An element's sites are numbered in the structure's order.", "The structure's stability wasn't tested in HSE06.", "The remaining notes are on the crystal's structure and ground state.", "In our tests on oxides of divalent Mn or Ni, the gap in r²SCAN with a U was mostly too narrow, by up to 1.8 eV.", "r²SCAN+U can choose the wrong magnetic order, or give one to a crystal that really has none."], "structure": {"cell": {"a": 9.667, "b": 9.022, "c": 5.269, "beta": 110.45}, "sites": [["Zn", "4e", 0, 0.239, 0.25], ["Ni", "4e", 0, 0.9031, 0.25], ["Si", "8f", 0.1967, 0.4141, 0.7352], ["O", "8f", 0.1204, 0.2562, 0.6277], ["O", "8f", 0.1231, 0.0835, 0.1491], ["O", "8f", 0.1421, 0.4715, 0.9782]], "relaxed_in": "r²SCAN+U (U = 2.4 eV on Ni)", "starting_structure": "a calculated one from the Materials Project"}, "values": {"electronic_permittivity": 3.04, "refractive_index": 1.74, "principal_refractive_indices": [1.727, 1.736, 1.771], "birefringence": 0.043, "reflectance_below_the_gap": 0.074, "electronic_polarisability_Å3_per_formula_unit": 10.4, "electronic_permittivity_tensor": [[2.99, 0, 0.01], [0, 3.01, 0], [0.01, 0, 3.13]], "born_charges_e": [{"site": "Zn", "mean": 2.13, "tensor": [[1.96, 0, 0.04], [0, 2.06, 0], [0.03, 0, 2.37]]}, {"site": "Ni", "mean": 2.12, "tensor": [[1.97, 0, -0.11], [0, 2.22, 0], [-0.14, 0, 2.17]]}, {"site": "Si", "mean": 3.39, "tensor": [[3.49, 0.38, 0.11], [0.02, 3.19, 0.27], [0.11, 0.22, 3.5]]}, {"site": "O1", "mean": -1.78, "tensor": [[-1.56, -0.59, -0.15], [-0.54, -2.07, -0.35], [-0.12, -0.22, -1.72]]}, {"site": "O2", "mean": -1.86, "tensor": [[-2.27, -0.03, -0.26], [0.01, -1.54, 0.01], [-0.27, -0.03, -1.77]]}, {"site": "O3", "mean": -1.87, "tensor": [[-1.62, 0.22, 0.33], [0.21, -1.71, -0.65], [0.33, -0.71, -2.28]]}]}, "ground_state": {"method": "r²SCAN+U", "program": "dft", "energy_above_hull_meV_per_atom": 11, "magnetic_order": "antiferromagnetic"}, "run_times": {"this_property": ["HSE06 single point (40 atoms, 6 k-points, spin-polarised): 25 s on 16 vCPUs (AMD EPYC).", "HSE06 DFPT permittivity and Born charges with their ground state (40 atoms, 6 k-points, spin-polarised): 20 min on 32 vCPUs (AMD EPYC).", "Together these used 11 vCPU-hours."]}}